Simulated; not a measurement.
{"material": "amorphous Sc₀.₈Ta₀.₂O₁.₇ on InAs", "family": "amorphous insulators on silicon, germanium and other cubic channels", "design": {"channel": "InAs", "host": "Sc", "guest": "Ta", "share": 0.2, "nitrogen": 0}, "what": "one cell of amorphous Sc₀.₈Ta₀.₂O₁.₇", "formula": "Sc32Ta8O68", "method": "Quenched from the melt with the learned potential PET-MAD, which also gave the vibrations, and relaxed with its cell in r²SCAN (our DFT code). The gap with vibrations is from one snapshot, so its difference from the gap at rest is noisy. A gap is at Γ. It passes over one filled level for every 20 anions, and up to as many empty ones that are spread over fewer than ten atoms. The number of empty levels that are passed over is 1 in r²SCAN, 1 in HSE06, and in dielectric-dependent PBE0 1 at rest and 0 in the snapshot. So those four gaps may not all end on the same level. With no empty level passed over in each, and the same filled ones, the gaps would be 4.18, 5.30, 5.98 and 5.69 eV. Our DFT code is version 0.2.0, and VASP is version 6.6.1, in our patched build r10. PET-MAD gives forces in two ways, as the gradient of its energy and by a quicker direct prediction, which needn't agree with it. This cell was quenched with the gradient, and the glasses in the method's own check against measurements with the direct forces. The optical permittivity is from r²SCAN in VASP.", "check_against_measurements": {"summary": "This method failed its check, against internal photoemission from one group on 12 channels and photoemission from seven groups on silicon. Between channels, a change in the insulator's conduction edge over the channel's valence edge was 0.68 eV off (root mean square), where 0.5 was allowed and predicting no change gives 0.70. A change of insulator was 0.69 eV off for electrons, against 0.64, and 0.87 for holes, against 0.92. Without silica, both were about twice as far off as predicting no change. Against internal photoemission, the conduction edges of insulators other than silica lay 0.5 eV too low on silicon, on average, and 0.5 eV too high on germanium. Barriers for holes were 0.7 eV too high on average, and Al₂O₃'s and HfO₂'s on silicon 0.9 to 2.3 eV too high. Nine of the alloy channels weren't compared, SiGe among them. The channel's gap, which the barrier for electrons subtracts, is unchecked, as are the density, the permittivity and the bonds.", "properties": {}}, "caveats": ["By our own rule, a cell is partly crystallised if its cations' strongest Bragg peak is over half a perfect crystal's. Glassy ones have 0.15 to 0.4 of it, and some lie between.", "The hybrid's gaps of these glasses can miss those of real films by about 2 eV either way. Silica's is 9.9 eV against a measured 8.9 (Afanas'ev and Stesmans, 2000)."], "quench_ps": 14.1, "partly_crystallised": false, "density_g_cm3": 4.719, "optical_permittivity_zz": 4.162, "gap_ev": {"r2scan": 4.277, "hse06": 5.41, "dielectric_dependent_pbe0": 6.086, "dielectric_dependent_pbe0_with_vibrations": 5.686}, "cations": {"Sc": {"anions_around": 5.844, "median_bond_angstrom": 2.107}, "Ta": {"anions_around": 5.75, "median_bond_angstrom": 1.968}}, "largest_force_left_ev_angstrom": 0.032, "structure_from_learned_potential": {"lattice_angstrom": [[11.162, 0.0, 0.0], [0.0, 11.162, 0.0], [0.0, 0.0, 11.162]], "sites_fractional": [["Sc", 0.7983, 0.2138, 0.1848], ["Sc", 0.0764, 0.2112, 0.1775], ["Sc", 0.9546, 0.3752, 0.6718], ["O", 0.3034, 0.8693, 0.2476], ["Sc", 0.2572, 0.0024, 0.361], ["O", 0.1567, 0.3637, 0.6435], ["Sc", 0.2825, 0.2335, 0.9714], ["Ta", 0.4703, 0.0082, 0.9671], ["O", 0.5615, 0.2386, 0.2047], ["O", 0.8589, 0.8363, 0.3014], ["O", 0.4108, 0.9715, 0.7928], ["Sc", 0.5734, 0.8686, 0.7313], ["O", 0.9904, 0.2196, 0.5908], ["O", 0.4719, 0.5791, 0.9563], ["O", 0.6192, 0.9096, 0.3301], ["O", 0.8165, 0.6476, 0.6889], ["Ta", 0.9824, 0.6438, 0.682], ["O", 0.271, 0.6192, 0.4104], ["Sc", 0.7212, 0.8523, 0.1854], ["Sc", 0.1864, 0.7367, 0.2704], ["Sc", 0.9322, 0.7135, 0.4019], ["Sc", 0.3756, 0.2741, 0.2318], ["O", 0.6292, 0.7207, 0.8403], ["O", 0.4384, 0.737, 0.7252], ["Ta", 0.6842, 0.3382, 0.7178], ["O", 0.5605, 0.0093, 0.6024], ["O", 0.0809, 0.8283, 0.14], ["Sc", 0.2275, 0.951, 0.0944], ["Sc", 0.9776, 0.9602, 0.2521], ["O", 0.0638, 0.3654, 0.3546], ["O", 0.9694, 0.5139, 0.5541], ["O", 0.6589, 0.8079, 0.5637], ["O", 0.9788, 0.7324, 0.8357], ["O", 0.052, 0.603, 0.325], ["O", 0.6964, 0.446, 0.0885], ["Ta", 0.7992, 0.7553, 0.8524], ["O", 0.9414, 0.3229, 0.1155], ["Sc", 0.6362, 0.6117, 0.0227], ["O", 0.0955, 0.8588, 0.3852], ["Sc", 0.6668, 0.63, 0.5362], ["Sc", 0.8613, 0.4384, 0.9809], ["O", 0.4848, 0.6475, 0.4868], ["O", 0.1827, 0.1765, 0.8134], ["O", 0.4086, 0.3497, 0.0667], ["O", 0.1444, 0.0518, 0.2391], ["Sc", 0.3364, 0.5161, 0.0454], ["Sc", 0.0994, 0.909, 0.5673], ["O", 0.8277, 0.021, 0.1495], ["O", 0.9853, 0.5544, 0.0507], ["O", 0.9402, 0.1498, 0.2985], ["O", 0.457, 0.1773, 0.8965], ["Sc", 0.0741, 0.0413, 0.8786], ["O", 0.3857, 0.1203, 0.3295], ["O", 0.8292, 0.0046, 0.5282], ["O", 0.6138, 0.9838, 0.874], ["O", 0.6775, 0.6755, 0.1807], ["O", 0.7887, 0.5938, 0.9298], ["O", 0.0317, 0.5028, 0.7884], ["O", 0.7886, 0.3356, 0.5638], ["O", 0.5876, 0.9807, 0.0986], ["O", 0.6505, 0.1241, 0.4009], ["Sc", 0.484, 0.1391, 0.7078], ["O", 0.7097, 0.1694, 0.7405], ["O", 0.1345, 0.1223, 0.0285], ["Sc", 0.0863, 0.7032, 0.9987], ["Sc", 0.0727, 0.4765, 0.1842], ["Sc", 0.7178, 0.5122, 0.2684], ["O", 0.5889, 0.3899, 0.8514], ["O", 0.5856, 0.4652, 0.3813], ["O", 0.7858, 0.6109, 0.4038], ["O", 0.5578, 0.2799, 0.6071], ["O", 0.2218, 0.6428, 0.8717], ["O", 0.24, 0.8344, 0.6407], ["Sc", 0.1311, 0.4948, 0.4648], ["Sc", 0.301, 0.8278, 0.822], ["Sc", 0.5783, 0.3068, 0.0183], ["Ta", 0.2112, 0.4979, 0.7709], ["O", 0.4325, 0.5723, 0.2028], ["O", 0.7841, 0.8939, 0.7546], ["O", 0.3622, 0.0939, 0.0839], ["O", 0.2514, 0.4036, 0.9033], ["O", 0.1555, 0.8866, 0.9234], ["O", 0.2021, 0.3344, 0.1501], ["O", 0.7243, 0.2035, 0.0207], ["O", 0.7878, 0.8338, 0.0025], ["O", 0.3747, 0.8703, 0.9949], ["Sc", 0.8554, 0.0608, 0.7027], ["Sc", 0.3302, 0.6837, 0.5876], ["Sc", 0.76, 0.0311, 0.9761], ["Ta", 0.1677, 0.1804, 0.6432], ["O", 0.161, 0.6081, 0.6251], ["O", 0.0506, 0.0268, 0.6965], ["O", 0.9796, 0.7716, 0.5699], ["O", 0.6323, 0.5062, 0.6587], ["O", 0.3326, 0.1833, 0.6314], ["O", 0.8369, 0.3676, 0.8071], ["Sc", 0.6432, 0.298, 0.4482], ["Sc", 0.5148, 0.5695, 0.781], ["O", 0.7834, 0.3407, 0.3213], ["O", 0.3607, 0.5198, 0.6918], ["Sc", 0.5406, 0.0674, 0.2582], ["Ta", 0.6742, 0.963, 0.4847], ["Sc", 0.9254, 0.2753, 0.4233], ["Ta", 0.4247, 0.5387, 0.3619], ["O", 0.1729, 0.0668, 0.5077], ["O", 0.1976, 0.609, 0.1265], ["O", 0.9029, 0.07, 0.8796], ["O", 0.3478, 0.39, 0.3711]]}, "structure_after_r2scan": {"lattice_angstrom": [[11.539, 0.232, -0.032], [0.232, 10.902, -0.113], [-0.032, -0.113, 11.121]], "sites_fractional": [["Sc", 0.805, 0.2047, 0.1826], ["Sc", 0.076, 0.214, 0.184], ["Sc", 0.9244, 0.4075, 0.6638], ["O", 0.2986, 0.8647, 0.2449], ["Sc", 0.2556, 0.0014, 0.3618], ["O", 0.1927, 0.3747, 0.6187], ["Sc", 0.2725, 0.2399, 0.9752], ["Ta", 0.4689, 0.0096, 0.9721], ["O", 0.5495, 0.2367, 0.2105], ["O", 0.8724, 0.8211, 0.3022], ["O", 0.4124, 0.9751, 0.7971], ["Sc", 0.5725, 0.8646, 0.7344], ["O", 0.0067, 0.2623, 0.5844], ["O", 0.4741, 0.5882, 0.9562], ["O", 0.6299, 0.9014, 0.3347], ["O", 0.8452, 0.6201, 0.7017], ["Ta", 0.0033, 0.657, 0.6867], ["O", 0.2683, 0.6222, 0.4102], ["Sc", 0.734, 0.844, 0.1918], ["Sc", 0.183, 0.738, 0.2703], ["Sc", 0.9263, 0.6888, 0.4132], ["Sc", 0.3717, 0.2657, 0.2271], ["O", 0.6349, 0.7101, 0.8328], ["O", 0.4384, 0.7416, 0.7239], ["Ta", 0.6828, 0.3333, 0.724], ["O", 0.5627, 0.0069, 0.6096], ["O", 0.0812, 0.8331, 0.1371], ["Sc", 0.2263, 0.9563, 0.0922], ["Sc", 0.9819, 0.9523, 0.2558], ["O", 0.0648, 0.3602, 0.3401], ["O", 0.9817, 0.5309, 0.5376], ["O", 0.662, 0.7978, 0.5668], ["O", 0.979, 0.7411, 0.8411], ["O", 0.057, 0.6039, 0.3199], ["O", 0.692, 0.4396, 0.0887], ["Ta", 0.7993, 0.7391, 0.8512], ["O", 0.9344, 0.314, 0.1146], ["Sc", 0.6359, 0.6097, 0.0214], ["O", 0.1032, 0.8686, 0.3866], ["Sc", 0.6477, 0.6204, 0.5219], ["Sc", 0.8644, 0.4296, 0.9838], ["O", 0.4743, 0.6589, 0.4811], ["O", 0.1708, 0.1909, 0.811], ["O", 0.4064, 0.3557, 0.0706], ["O", 0.1459, 0.0543, 0.2395], ["Sc", 0.3423, 0.5257, 0.0404], ["Sc", 0.0954, 0.9195, 0.5657], ["O", 0.825, 0.0115, 0.1551], ["O", 0.9941, 0.5481, 0.0382], ["O", 0.9435, 0.145, 0.3011], ["O", 0.4582, 0.1808, 0.9033], ["Sc", 0.0692, 0.0499, 0.876], ["O", 0.3855, 0.1106, 0.3298], ["O", 0.8232, 0.0014, 0.5338], ["O", 0.6092, 0.9793, 0.8784], ["O", 0.677, 0.6704, 0.182], ["O", 0.79, 0.5871, 0.9401], ["O", 0.0471, 0.4967, 0.7729], ["O", 0.7834, 0.337, 0.5658], ["O", 0.582, 0.9775, 0.103], ["O", 0.6432, 0.1201, 0.4097], ["Sc", 0.4783, 0.1402, 0.7141], ["O", 0.7151, 0.1647, 0.7494], ["O", 0.1332, 0.1259, 0.0271], ["Sc", 0.0902, 0.7055, 0.9934], ["Sc", 0.0806, 0.4813, 0.1754], ["Sc", 0.7094, 0.5046, 0.2662], ["O", 0.5899, 0.3911, 0.8552], ["O", 0.581, 0.4704, 0.3856], ["O", 0.78, 0.5994, 0.4033], ["O", 0.5615, 0.2769, 0.6135], ["O", 0.2218, 0.6493, 0.8625], ["O", 0.2352, 0.8452, 0.6443], ["Sc", 0.1404, 0.4879, 0.4596], ["Sc", 0.3018, 0.8343, 0.8234], ["Sc", 0.5729, 0.3035, 0.0243], ["Ta", 0.2209, 0.4954, 0.7592], ["O", 0.4278, 0.5818, 0.2026], ["O", 0.7783, 0.8848, 0.7597], ["O", 0.3548, 0.1014, 0.0846], ["O", 0.2661, 0.4098, 0.896], ["O", 0.1579, 0.8936, 0.9208], ["O", 0.2, 0.3314, 0.1387], ["O", 0.7159, 0.1934, 0.0275], ["O", 0.782, 0.8222, 0.0038], ["O", 0.3731, 0.8738, 0.9949], ["Sc", 0.8511, 0.0453, 0.7134], ["Sc", 0.3278, 0.6912, 0.587], ["Sc", 0.7557, 0.018, 0.9773], ["Ta", 0.1696, 0.1967, 0.6401], ["O", 0.1648, 0.6161, 0.6217], ["O", 0.0348, 0.0407, 0.6928], ["O", 0.9771, 0.7817, 0.5729], ["O", 0.6324, 0.5087, 0.6581], ["O", 0.3309, 0.1766, 0.6387], ["O", 0.8341, 0.3684, 0.8093], ["Sc", 0.6425, 0.2969, 0.4518], ["Sc", 0.5126, 0.5722, 0.7792], ["O", 0.7769, 0.3315, 0.3231], ["O", 0.3654, 0.526, 0.6855], ["Sc", 0.5417, 0.0622, 0.2665], ["Ta", 0.6753, 0.9577, 0.4918], ["Sc", 0.9287, 0.2822, 0.4195], ["Ta", 0.4192, 0.5417, 0.3586], ["O", 0.1689, 0.0771, 0.5083], ["O", 0.1976, 0.6105, 0.1204], ["O", 0.9008, 0.0542, 0.8906], ["O", 0.3442, 0.3928, 0.3637]]}, "run_times": ["r²SCAN and HSE06 on the channel's crystal in our DFT code (8 atoms): 52 s on 16 vCPUs (AMD EPYC).", "melt and quench of the insulator on the channel with PET-MAD, 10 runs (262 atoms): 671 to 1,793 s each on 16 vCPUs (AMD EPYC, Intel Xeon).", "r²SCAN relaxation of the stack in our DFT code, 10 runs (262 atoms): 370 to 686 s each on 16 vCPUs (AMD EPYC, Intel Xeon).", "melt, quench and vibrations of the glass with PET-MAD, on its energy's gradient, 6 runs (108 atoms): 2,922 to 3,204 s each on 4 vCPUs (Intel Xeon).", "r²SCAN relaxation of the glass in our DFT code, 6 runs (108 atoms): 87 to 781 s each on 16 vCPUs (AMD EPYC, Intel Xeon).", "levels of the glass in our DFT code, once with HSE06 and twice with dielectric-dependent PBE0, 6 runs (108 atoms): 212 to 793 s each on 16 vCPUs (AMD EPYC, Intel Xeon)."]}